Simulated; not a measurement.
{"formula": "Ba3PtO4", "space_group": "I4/mmm", "property": "infrared spectrum", "method": {"name": "r²SCAN, from the harmonic vibrations at Γ and the Born charges", "program": "dft", "known_error": "In our tests of r²SCAN on 200 measured infrared and Raman lines of 41 crystals, half of the frequencies were within 1.6% and nine in ten within 7%, soft ones worst, but no intensity was compared with a measurement."}, "notes": ["Only a few kinds of bond are examined in naming a mode's motion, so it may also stretch others.", "The lines are at their harmonic, transverse frequencies. Stability away from Γ wasn't calculated. Intensities are areas, averaged over directions and for a mole of the formula as it's written. A relative one has the largest as 100, and is null where symmetry forbids the line. Brackets give the direction of the field that is absorbed. Only the main shares of the kinetic energy are given.", "The values leave out spin–orbit coupling.", "The remaining notes are on the crystal's structure and ground state.", "In our tests on compounds of Rh, Ir, Pd, Pt or Au with oxygen or a halogen, the gap in r²SCAN was typically 30 to 50% narrower than HSE06's, which may itself be too wide.", "With spin–orbit coupling a gap in r²SCAN is usually too narrow, so it needn't be nearer the real one than the gap without."], "caution": "Some of these results are doubtful; see the notes after them.", "values": {"infrared_active_lines": 7, "strongest_line_cm-1": 488, "its_intensity_km_per_mol": 3650, "total_intensity_km_per_mol": 5417, "highest_polar_longitudinal_frequency_cm-1": 609, "lines": [{"frequency_cm-1": 23, "symmetry": "A2u (∥ c)", "relative_intensity": 5, "raman_active": false, "kinetic_energy": "Ba 56%, Pt 38%"}, {"frequency_cm-1": 78, "symmetry": "Eg", "relative_intensity": null, "raman_active": true, "kinetic_energy": "Ba 98%"}, {"frequency_cm-1": 79, "symmetry": "A2u (∥ c)", "relative_intensity": 3, "raman_active": false, "kinetic_energy": "Ba 81%, Pt 18%"}, {"frequency_cm-1": 100, "symmetry": "Eu (⊥ c)", "relative_intensity": 13, "raman_active": false, "kinetic_energy": "Ba 61%, Pt 32%"}, {"frequency_cm-1": 123, "symmetry": "A2g", "relative_intensity": null, "raman_active": false, "kinetic_energy": "O 100%", "motion": "turns PtO₄ groups"}, {"frequency_cm-1": 136, "symmetry": "B1g", "relative_intensity": null, "raman_active": true, "kinetic_energy": "Ba 100%"}, {"frequency_cm-1": 154, "symmetry": "Eu (⊥ c)", "relative_intensity": 7, "raman_active": false, "kinetic_energy": "Ba 77%, Pt 19%"}, {"frequency_cm-1": 203, "symmetry": "Eg", "relative_intensity": null, "raman_active": true, "kinetic_energy": "O 98%", "motion": "turns PtO₄ groups"}, {"frequency_cm-1": 208, "symmetry": "B1u", "relative_intensity": null, "raman_active": false, "kinetic_energy": "O 100%", "motion": "bends PtO₄ groups"}, {"frequency_cm-1": 233, "symmetry": "A2u (∥ c)", "relative_intensity": 11, "raman_active": false, "kinetic_energy": "O 84%, Pt 15%", "motion": "bends PtO₄ groups"}, {"frequency_cm-1": 278, "symmetry": "B1g", "relative_intensity": null, "raman_active": true, "kinetic_energy": "O 100%", "motion": "bends PtO₄ groups"}, {"frequency_cm-1": 301, "symmetry": "Eu (⊥ c)", "relative_intensity": 10, "raman_active": false, "kinetic_energy": "O 90%", "motion": "bends PtO₄ groups"}, {"frequency_cm-1": 488, "symmetry": "Eu (⊥ c)", "relative_intensity": 100, "raman_active": false, "kinetic_energy": "O 89%", "motion": "stretches Pt–O antisymmetrically"}, {"frequency_cm-1": 580, "symmetry": "B2g", "relative_intensity": null, "raman_active": true, "kinetic_energy": "O 100%", "motion": "stretches Pt–O antisymmetrically"}, {"frequency_cm-1": 625, "symmetry": "A1g", "relative_intensity": null, "raman_active": true, "kinetic_energy": "O 100%", "motion": "stretches Pt–O symmetrically"}]}, "structure": {"cell": {"a": 6.399, "c": 7.113}, "sites": [["Ba", "2a", 0, 0, 0], ["Ba", "4d", 0, 0.5, 0.25], ["Pt", "2b", 0, 0, 0.5], ["O", "8h", 0.2742, 0.2742, 0]], "relaxed_in": "r²SCAN", "starting_structure": "a calculated one from the Alexandria database"}, "ground_state": {"method": "r²SCAN", "program": "dft", "energy_above_hull_meV_per_atom": 44, "magnetic_order": "none"}, "notes_on_the_results": {"notes": ["By symmetry, the optical modes are A1g + 2B1g + B2g + 2Eg, seen in Raman spectra alone; 3A2u + 4Eu, seen in infrared spectra alone; and A2g + B1u, seen in neither.", "The Born charges, as means over directions and each element's atoms, are 2.95 for Ba, 0.55 for Pt and −2.35 for O. A line's dipole needn't follow from the mean Born charges, since their principal values run from 2.08 to 3.71 for Ba, from −2.19 to 1.92 for Pt and from −3.76 to −1.43 for O.", "The polar mode at 23 cm⁻¹ is so soft that a small error in the forces would move it far."]}, "run_times": {"this_property": ["r²SCAN DFPT Γ-point phonons, permittivity and Born charges with their ground state (8 atoms, 5×5×5 k-mesh, further k-points of its own for the field's response): 2.2 min on 4 vCPUs (Intel Xeon Platinum 8259CL).", "r²SCAN DFPT Γ-point phonons with their ground state (8 atoms, 384 k-points): 83 s on 4 vCPUs (Intel Xeon 6975P-C).", "Together these used 14 vCPU-minutes."]}}